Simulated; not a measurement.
{"formula": "DyVO4", "space_group": "I4_1/amd", "property": "elastic stiffness", "method": {"name": "r²SCAN, from the stresses under strains of about 1% with the atoms relaxed, at 0 K", "program": "our DFT code", "known_error": "In our tests of r²SCAN on semiconductors and insulators without moments, the bulk modulus was typically 6% from the measured one (167 crystals), and the shear modulus 4%, mostly too high (57)."}, "notes": ["The constants are the independent ones, in Voigt's notation, with x along a and y in the plane of a and b.", "The first three moduli are a polycrystal's, as Hill's means of Reuss's and Voigt's bounds, and they give the sound speeds and the Debye temperature. The hydrostatic bulk modulus is a single crystal's, in the limit of zero pressure. The minimum conductivity is Cahill's estimate of what vibrations alone would carry in the same solid fully disordered, at high temperature, and isn't the crystal's.", "An elastically stable crystal can still have unstable vibrations.", "With 4f held in the core, any softening from those electrons' order or their response to a strain is left out. In our tests on 19 such crystals of trivalent lanthanides, eight of them elements, the bulk modulus was typically 4% from the measured one.", "The remaining notes are on the crystal's structure and ground state.", "Dy is calculated as trivalent, with its 4f electrons held in the core, so their moment and levels are left out. Its PAW file is pslibrary's, regenerated with an added f projector that was set by agreement with VASP.", "The gap in r²SCAN is usually too narrow, but the 4f levels that are left out, above all Pr's and Tb's, can really lie inside a wide gap, and make the real one narrower still."], "caution": "Some of these results are doubtful; see the notes after them.", "structure": {"origin_choice": 2, "cell": {"a": 7.122, "c": 6.269}, "sites": [["Dy", "4a", 0, 0.75, 0.125], ["V", "4b", 0, 0.25, 0.375], ["O", "16h", 0, 0.066, 0.2008]], "relaxed_in": "r²SCAN", "starting_structure": "a measured one from the Crystallography Open Database"}, "values": {"bulk_modulus_GPa": 145, "shear_modulus_GPa": 54.6, "young_modulus_GPa": 146, "poisson_ratio": 0.33, "elastically_stable": true, "elastic_constants_GPa": {"C11": 265, "C12": 50.8, "C13": 90.6, "C33": 331, "C44": 49.8, "C66": 18.2}, "density_g_per_cm3": 5.79, "hydrostatic_bulk_modulus_GPa": 143, "bulk_modulus_bounds_GPa": [143, 147], "shear_modulus_bounds_GPa": [43.7, 65.5], "universal_anisotropy_index": 2.5, "bulk_over_shear_modulus": 2.66, "young_moduli_along_x_y_z_GPa": [237, 237, 279], "linear_compressibilities_along_x_y_z_per_TPa": [2.73, 2.73, 1.53], "longitudinal_sound_speed_km_per_s": 6.13, "transverse_sound_speed_km_per_s": 3.07, "mean_sound_speed_km_per_s": 3.44, "debye_temperature_K": 433, "minimum_lattice_thermal_conductivity_W_per_m_K": 1.2}, "measured": ["The measured bulk modulus is 140 GPa, from the elastic constants (assessed by Errandonea et al., arXiv:0905.1206, 2009).", "The measured elastic constants are C₁₁ = 242 GPa, C₁₂ = 50 ± 4 GPa and C₆₆ = 15 GPa (quoted by Errandonea and Garg, arXiv:1805.12418, 2018).", "Crystals usually soften as they warm, so a modulus that is measured at room temperature tends to lie below the true one at 0 K.", "Measured: C11 242 GPa.", "Measured: C11 242 GPa (tetragonal I4_1/amd, 298 K, Brillouin scattering).", "Measured: C12 50 GPa (tetragonal I4_1/amd, 298 K, Brillouin scattering).", "Measured: C66 15 GPa (tetragonal I4_1/amd, 298 K, Brillouin scattering).", "Measured: C66 15 GPa.", "Measured: bulk modulus 118 GPa (powder, high-pressure X-ray diffraction in boron nitride)."], "ground_state": {"method": "r²SCAN", "program": "our DFT code", "energy_above_hull_meV_per_atom": 0, "magnetic_order_without_4f_moments": "none"}, "notes_on_the_results": {"notes": ["The crystal is so anisotropic that its polycrystal's shear modulus, and what follows from that, is only a rough guide.", "The remaining notes are on the crystal's structure and ground state.", "Learned potentials relaxed some other structures of this formula and put them higher, and DFT didn't calculate them, so one may still be lower."]}, "run_times": {"this_property": ["Our DFT code, r²SCAN relaxation in a fixed cell for the elastic constants, 3 runs (12 atoms, 5×5×5 k-mesh): from 11 s to 13 s (both of those: 5 steps) on 16 vCPUs (AMD EPYC), summing to 35 s.", "Our DFT code, r²SCAN relaxation in a fixed cell for the elastic constants (12 atoms, 5×5×5 k-mesh, 4 steps): 24 s on 4 vCPUs (AMD EPYC).", "Together these used 11 vCPU-minutes."]}}